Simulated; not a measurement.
{"material": "amorphous SiO₂/largely crystalline HfO₂ with an oxide layer of 75% Lu and 25% Sn", "family": "dipole layers between amorphous silica and largely crystalline hafnia", "design": {"dopant": "Sn", "codopant": "Lu", "share": 75}, "added_cations_1e14_per_cm2": {"Lu": 5.44, "Sn": 1.81}, "method": "Learned potentials made this structure. NEP89 quenched the two films, and PET-MAD relaxed them, and then, with every mass set to 25 u, melted the middle of the stack at 5000 K, held it at 3200 K for 4.5 ps, cooled it to 1400 K in 9 ps and then to 100 K, and relaxed it. r²SCAN at 500 eV (PAW, Γ point, dipole correction) then relaxed it for up to 12 steps, towards 0.12 eV/Å. Atoms tagged 0 stayed where the potentials put them, and those tagged 2 moved as one body. The undoped stacks' and crystalline oxides' values were calculated beforehand in the DFT code, with the same PAW files. A threshold shift is the vacuum step of a blank, which is the same stack with a layer of HfO₂, less this stack's.", "check_against_measurements": "This method missed its check: for six elements, differences between mean shifts were 0.32 V off, where 0.25 was allowed and predicting no change gives 0.44. That supports a large change's direction, and not its size. The other quantities are unchecked. No measured shift was compared for Lu. No measured shift was compared for Sn.", "limits": "There is no silicon channel, gate metal or fixed charge, and the layer was put at the interface by hand. The potentials have no explicit long-range electrostatics. PET-MAD's energies favour large dipoles more than r²SCAN's do, so it probably exaggerates differences between layers. The slab's free faces can set its gap. The melt's height is fixed by an assumed volume for each oxide, which the added thickness mostly repeats.", "note": "This is one small glass. Its step scatters from glass to glass by 0.6 to 1.2 V, depending on the layer, so only the mean of many is a prediction. A state's shares are as the DFT code divides it among the atoms, and another division would give other shares.", "zero_of_the_shifts": "The blank only adds HfO₂ to HfO₂, which should shift nothing, yet its vacuum step lies 0.26 ± 0.05 V from that of the stack with no layer, for an unknown cause. So the zero of these shifts is unsure by about that much, and those from the blank were mostly more negative than the measured ones.", "threshold_shift_of_all_cells_V": {"mean": -0.332, "standard_error": 0.072, "cells": 120, "mean_from_the_stack_with_no_layer": -0.061}, "r2SCAN": {"vacuum_step_hafnia_less_silica_eV": -0.823, "slab_gap_eV": 3.017, "highest_filled_state_shares": {"O": 0.95, "Si": 0.0, "Hf": 0.05, "Lu": 0.0, "Sn": 0.0}, "lowest_empty_state_shares": {"O": 0.58, "Si": 0.02, "Hf": 0.08, "Lu": 0.04, "Sn": 0.28}, "threshold_shift_V": -1.1, "largest_force_left_eV_per_angstrom": 0.074, "dopants": {"Lu": {"effective_coordination_number": 5.16, "oxygen_bond_angstrom": 2.201, "share_of_its_oxygens_on_Si": 0.41, "share_of_its_oxygens_on_Hf": 0.55}, "Sn": {"effective_coordination_number": 5.46, "oxygen_bond_angstrom": 2.055, "share_of_its_oxygens_on_Si": 0.2, "share_of_its_oxygens_on_Hf": 0.7}}, "Si_O_Si_bridges": 43, "oxygens_on_one_Si": 10, "O_O_bonds": 0}, "structure_from_the_learned_potentials": {"cell_angstrom": [10.5, 10.5, 29.0], "elements": "O O O O O Si O Si O O O O Si O Si O Si O Si O O O O Si O Si Si Si O Si O O O Si O Si Si O Si Si O O Si O O Si O Si O O O O O O O Si Si O O O O Si O O O O O O Si O O Si O O O O Hf O Hf Hf Hf Hf O O O O O O O Hf O O O O O O Hf O Hf Hf O O O O O O Hf O O O O Hf O Hf O O O Hf O Hf O O O O Hf O O O O O Hf Hf Hf O O Hf Hf O O Hf O Hf Hf Hf O O O Lu O O O Sn O O Lu O O O O Lu Lu Lu Lu O Sn", "tags": "111010001010100110011111111010010001111111010010001100111010000001000010112111222221212221211121221211112122112121212222221122122212111112112112111111111111111111111", "positions_angstrom": [[3.604, 1.982, 10.165], [2.463, 7.87, 9.992], [7.528, 3.616, 13.835], [7.817, 4.798, 7.961], [10.094, 5.439, 13.597], [1.522, 1.25, 6.211], [5.402, 3.393, 7.704], [4.64, 0.647, 6.342], [5.48, 0.353, 10.511], [2.52, 8.545, 5.391], [4.451, 4.656, 9.737], [1.077, 5.396, 6.691], [4.327, 0.684, 9.42], [9.558, 6.74, 7.923], [8.636, 4.002, 6.805], [9.634, 0.667, 8.851], [2.606, 7.628, 11.607], [3.071, 0.876, 6.097], [10.462, 2.067, 8.564], [1.209, 6.812, 11.959], [10.141, 0.608, 11.448], [7.66, 6.974, 9.583], [7.84, 1.33, 10.334], [10.375, 6.881, 12.859], [6.137, 2.941, 11.133], [3.884, 1.252, 14.412], [6.54, 1.332, 11.288], [1.106, 8.886, 6.108], [8.941, 7.016, 11.978], [4.436, 5.568, 5.709], [0.708, 10.421, 5.648], [0.376, 2.726, 9.963], [4.964, 9.688, 5.708], [10.241, 6.297, 6.503], [1.336, 2.779, 5.605], [5.505, 6.846, 12.307], [5.106, 4.192, 11.142], [8.591, 9.242, 10.532], [3.264, 2.284, 11.744], [9.03, 0.262, 10.274], [6.096, 5.35, 11.833], [9.157, 4.994, 10.159], [2.011, 4.146, 6.237], [4.581, 10.349, 14.921], [1.316, 8.785, 7.735], [4.153, 4.334, 8.189], [1.71, 2.189, 12.099], [5.995, 3.208, 6.18], [0.04, 7.7, 5.725], [4.352, 5.691, 7.33], [3.996, 6.724, 11.744], [5.542, 7.096, 13.914], [7.597, 3.036, 6.074], [9.241, 5.176, 5.836], [3.078, 10.185, 9.309], [0.249, 2.138, 11.466], [7.934, 7.833, 10.905], [9.753, 3.099, 7.546], [6.502, 7.95, 11.66], [5.626, 4.54, 5.315], [3.855, 8.33, 7.63], [4.02, 8.399, 6.0], [4.667, 7.1, 5.264], [5.421, 1.825, 5.576], [1.115, 1.322, 7.756], [7.038, 0.888, 12.726], [2.792, 3.655, 7.591], [5.012, 0.698, 7.926], [2.661, 8.774, 8.652], [3.067, 4.83, 5.195], [3.832, 3.786, 12.059], [8.626, 5.834, 8.891], [4.287, 0.332, 17.868], [5.227, 3.076, 19.994], [2.111, 2.052, 23.803], [7.689, 8.544, 15.592], [3.955, 9.795, 19.68], [9.132, 0.544, 20.131], [7.361, 8.45, 23.376], [2.109, 5.863, 22.281], [0.361, 8.451, 23.379], [0.361, 3.199, 23.378], [7.361, 6.976, 21.988], [10.484, 7.902, 17.206], [0.36, 9.701, 21.794], [6.934, 6.452, 17.789], [0.361, 1.728, 21.989], [5.612, 7.304, 23.802], [0.361, 4.451, 21.796], [3.521, 4.427, 16.192], [9.109, 9.744, 23.75], [3.964, 3.137, 17.725], [10.408, 8.068, 13.936], [1.696, 3.993, 15.667], [9.11, 2.052, 23.802], [9.312, 5.801, 19.919], [3.861, 8.449, 23.38], [7.36, 1.727, 21.988], [5.551, 1.974, 18.504], [5.61, 5.863, 22.28], [0.372, 5.471, 17.647], [2.733, 6.442, 15.648], [5.148, 5.768, 20.044], [3.518, 5.632, 17.896], [2.11, 7.303, 23.805], [8.524, 8.428, 18.892], [5.61, 0.614, 22.278], [9.11, 7.302, 23.804], [5.622, 0.502, 20.137], [3.227, 8.147, 18.691], [3.858, 4.449, 21.797], [7.485, 9.822, 19.715], [7.36, 9.7, 21.792], [9.678, 8.807, 15.59], [3.859, 9.699, 21.795], [2.231, 0.348, 20.045], [2.108, 9.744, 23.753], [2.11, 0.614, 22.279], [0.361, 6.977, 21.989], [9.111, 0.615, 22.277], [5.61, 2.054, 23.803], [5.61, 4.495, 23.755], [2.827, 8.706, 12.766], [4.563, 2.646, 15.069], [7.36, 3.199, 23.379], [3.861, 1.727, 21.99], [0.428, 0.772, 17.787], [3.86, 6.976, 21.992], [7.358, 4.45, 21.795], [2.108, 4.494, 23.755], [5.113, 6.983, 18.537], [9.111, 5.864, 22.28], [1.97, 7.209, 17.341], [2.068, 5.637, 20.13], [8.704, 6.052, 16.01], [0.48, 1.413, 19.638], [3.677, 4.271, 19.658], [9.11, 4.493, 23.752], [9.828, 2.95, 18.91], [8.953, 6.684, 18.163], [5.611, 9.745, 23.752], [0.414, 4.561, 19.604], [10.356, 4.72, 15.592], [3.861, 3.199, 23.38], [9.43, 3.051, 15.672], [6.938, 3.031, 17.415], [1.847, 3.046, 19.688], [3.604, 8.281, 14.704], [7.18, 1.284, 15.489], [5.555, 5.008, 15.692], [4.02, 1.31, 12.79], [6.693, 6.718, 15.727], [2.189, 8.927, 16.244], [5.723, 8.605, 19.484], [8.898, 1.689, 17.23], [9.6, 0.217, 15.416], [7.171, 0.421, 18.023], [2.402, 1.239, 14.999], [5.189, 7.943, 16.462], [8.647, 1.585, 13.899], [2.291, 0.431, 16.861], [6.183, 9.995, 16.283], [8.473, 4.614, 12.11], [9.703, 2.904, 12.411], [6.502, 3.208, 15.452]]}, "structure_after_r2SCAN": {"cell_angstrom": [10.5, 10.5, 29.0], "elements": "O O O O O Si O Si O O O O Si O Si O Si O Si O O O O Si O Si Si Si O Si O O O Si O Si Si O Si Si O O Si O O Si O Si O O O O O O O Si Si O O O O Si O O O O O O Si O O Si O O O O Hf O Hf Hf Hf Hf O O O O O O O Hf O O O O O O Hf O Hf Hf O O O O O O Hf O O O O Hf O Hf O O O Hf O Hf O O O O Hf O O O O O Hf Hf Hf O O Hf Hf O O Hf O Hf Hf Hf O O O Lu O O O Sn O O Lu O O O O Lu Lu Lu Lu O Sn", "tags": "111010001010100110011111111010010001111111010010001100111010000001000010112111222221212221211121221211112122112121212222221122122212111112112112111111111111111111111", "positions_angstrom": [[3.487, 2.049, 10.081], [2.344, 7.872, 9.952], [7.232, 3.819, 13.754], [7.817, 4.798, 7.961], [9.772, 5.608, 13.542], [1.522, 1.25, 6.211], [5.402, 3.393, 7.704], [4.64, 0.647, 6.342], [5.401, 0.482, 10.506], [2.52, 8.545, 5.391], [4.411, 4.722, 9.715], [1.077, 5.396, 6.691], [4.266, 0.742, 9.393], [9.558, 6.74, 7.923], [8.636, 4.002, 6.805], [9.606, 0.688, 8.838], [2.387, 7.676, 11.566], [3.071, 0.876, 6.097], [10.462, 2.067, 8.564], [0.966, 6.901, 11.909], [9.999, 0.712, 11.434], [7.591, 6.985, 9.485], [7.755, 1.453, 10.233], [10.112, 7.02, 12.779], [6.09, 3.082, 11.118], [3.494, 1.446, 14.313], [6.482, 1.462, 11.224], [1.106, 8.886, 6.108], [8.692, 7.14, 11.892], [4.436, 5.568, 5.709], [0.708, 10.421, 5.648], [0.293, 2.785, 9.944], [4.964, 9.688, 5.708], [10.241, 6.297, 6.503], [1.336, 2.779, 5.605], [5.294, 7.005, 12.212], [5.01, 4.291, 11.143], [8.4, 9.344, 10.448], [3.113, 2.38, 11.648], [8.92, 0.348, 10.238], [5.925, 5.497, 11.823], [9.14, 5.046, 10.176], [2.011, 4.146, 6.237], [4.161, 10.573, 14.908], [1.316, 8.785, 7.735], [4.153, 4.334, 8.189], [1.569, 2.347, 12.051], [5.995, 3.208, 6.18], [0.04, 7.7, 5.725], [4.352, 5.691, 7.33], [3.769, 6.778, 11.742], [5.346, 7.387, 13.779], [7.597, 3.036, 6.074], [9.241, 5.176, 5.836], [3.071, 10.181, 9.316], [0.094, 2.249, 11.459], [7.732, 7.923, 10.771], [9.753, 3.099, 7.546], [6.249, 8.054, 11.423], [5.626, 4.54, 5.315], [3.855, 8.33, 7.63], [4.02, 8.399, 6.0], [4.667, 7.1, 5.264], [5.421, 1.825, 5.576], [1.115, 1.322, 7.756], [6.962, 0.992, 12.651], [2.792, 3.655, 7.591], [5.012, 0.698, 7.926], [2.661, 8.774, 8.652], [3.067, 4.83, 5.195], [3.714, 3.861, 11.999], [8.626, 5.834, 8.891], [3.42, 0.736, 17.794], [4.578, 3.396, 19.804], [1.424, 2.409, 23.635], [7.46, 8.735, 15.516], [3.268, 10.129, 19.512], [8.429, 0.903, 19.922], [6.673, 8.806, 23.208], [1.422, 6.22, 22.113], [-0.327, 8.807, 23.211], [-0.326, 3.556, 23.21], [6.674, 7.333, 21.82], [9.919, 8.15, 17.219], [-0.328, 10.058, 21.626], [6.344, 6.682, 17.648], [-0.326, 2.085, 21.82], [4.924, 7.661, 23.634], [-0.326, 4.808, 21.628], [3.049, 4.747, 16.019], [8.421, 10.1, 23.581], [3.325, 3.487, 17.557], [10.134, 8.229, 13.819], [1.259, 4.246, 15.469], [8.422, 2.409, 23.634], [8.689, 6.146, 19.76], [3.174, 8.806, 23.211], [6.672, 2.084, 21.82], [4.834, 2.271, 18.313], [4.922, 6.22, 22.112], [-0.11, 5.71, 17.491], [2.24, 6.753, 15.546], [4.514, 6.121, 19.897], [2.985, 5.949, 17.741], [1.423, 7.66, 23.636], [7.789, 8.736, 18.727], [4.922, 0.971, 22.11], [8.423, 7.659, 23.636], [4.93, 0.835, 19.958], [2.621, 8.482, 18.453], [3.171, 4.806, 21.629], [6.787, 10.147, 19.563], [6.672, 10.057, 21.624], [9.49, 9.054, 15.469], [3.171, 10.056, 21.627], [1.535, 0.662, 19.944], [1.42, 10.101, 23.584], [1.422, 0.971, 22.111], [-0.327, 7.334, 21.821], [8.423, 0.971, 22.109], [4.923, 2.41, 23.635], [4.922, 4.852, 23.586], [2.584, 8.825, 12.653], [4.13, 2.853, 14.949], [6.673, 3.556, 23.211], [3.173, 2.084, 21.821], [-0.214, 1.107, 17.692], [3.173, 7.332, 21.824], [6.671, 4.807, 21.627], [1.42, 4.851, 23.587], [4.543, 7.309, 18.371], [8.423, 6.22, 22.111], [1.386, 7.422, 17.263], [1.424, 6.019, 19.924], [8.19, 6.186, 15.927], [-0.152, 1.742, 19.532], [3.049, 4.611, 19.502], [8.422, 4.849, 23.584], [9.192, 3.302, 18.804], [8.333, 7.012, 18.033], [4.923, 10.102, 23.583], [-0.212, 4.891, 19.477], [9.904, 4.925, 15.548], [3.173, 3.555, 23.212], [9.028, 3.241, 15.683], [6.301, 3.293, 17.258], [1.218, 3.386, 19.575], [3.113, 8.577, 14.679], [6.83, 1.556, 15.352], [5.08, 5.256, 15.452], [3.821, 1.397, 12.715], [6.277, 6.947, 15.584], [1.393, 9.183, 16.0], [5.042, 8.937, 19.347], [8.256, 2.022, 17.26], [9.343, 0.438, 15.286], [6.458, 0.692, 17.832], [1.965, 1.425, 14.747], [4.771, 8.226, 16.262], [8.439, 1.827, 13.903], [1.564, 0.722, 16.631], [5.946, 10.199, 16.001], [8.259, 4.74, 12.062], [9.529, 3.038, 12.369], [6.053, 3.456, 15.272]]}, "run_times": ["melt and quench of 2 cells with the learned potential PET-MAD, 64 runs (165 atoms): 3,863 to 7,156 s each on 4 vCPUs (AMD EPYC).", "r²SCAN relaxation, 128 runs (165 atoms): 141 to 1,082 s each on 16 vCPUs (AMD EPYC, Intel Xeon).", "HSE06 single point, 4 runs (165 atoms): 471 to 678 s each on 16 vCPUs (AMD EPYC)."]}